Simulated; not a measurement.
{"formula": "CaGaGe", "space_group": "P6_3/mmc", "property": "a calculation that gave no result", "of": {"calculation": "a search for hops in a learned potential", "settings": {"ion": "Ca", "by": "interstitial"}}, "method": {"name": "a search for hops in a learned potential, for the crystal as relaxed in r²SCAN", "program": "UPET 0.3.1, and the DFT code"}, "caution": "The crystal's structure or ground state is in some doubt; see the notes after the results.", "structure": {"cell": {"a": 4.186, "c": 17.503}, "sites": [["Ca", "2a", 0, 0, 0], ["Ca", "2b", 0, 0, 0.25], ["Ga", "4f", "1/3", "2/3", 0.152], ["Ge", "4f", "1/3", "2/3", 0.6113]], "relaxed_in": "r²SCAN", "starting_structure": "a measured one from the Crystallography Open Database"}, "ground_state": {"method": "r²SCAN", "program": "dft", "energy_above_hull_meV_per_atom": 0, "magnetic_order": "none"}, "notes_on_the_results": {"notes": ["No barrier is given for interstitial Ca in all three directions, since the search in the learned potential failed to reach the saddle of a hop that may decide the barrier, and a second search, in PET-OMat, gave no sound path either. So DFT had no sound path to calculate. The search ran in the learned potential PET-MAD, in a supercell of 108 atoms that repeats every 12.6 Å, with the crystal's lattice held. The interstitial and its saddles were then relaxed again in a cell of 324 atoms (21.5 Å), whose energies are given. The interstitial can rest in several forms. Form A is at (0.67, 0.33, 0.25), with 3 Ca at 2.89 Å, 2 Ge at 2.90 Å and 6 Ga at 2.98 Å. Form B, which is 0.33 eV higher, is at (0.33, 0.67, 0.02), with 1 Ga at 2.80 Å, 4 Ge at 2.80 to 2.86 Å and 3 Ca at 3.01 Å. Form C, which is 0.81 eV higher, is a pair of Ca atoms 2.72 Å apart that share one Ca1 site. Energies are counted from the interstitial's lowest form. The interstitial's lowest hops are one from form A to form A, in which 2 atoms move together, by 2.42 and 2.41 Å, with its saddle at 0.77 eV; one from form B to form B, of 2.52 Å, at 0.79 eV; one from form B to form C, in which 2 atoms move together, by 1.43 and 1.35 Å, at 0.81 eV; one from form A to form A, in which 2 atoms move together, by 4.83 and 2.42 Å, at 0.92 eV (1.44 in the smaller cell); one from form A to form C, in which 2 atoms move together, by 5.16 and 1.35 Å, at 2.25 eV. Of 29 candidate hops, 20 were followed to a saddle, and 6 of those proved to be several hops in a row. The search dropped 7 of the 29 beforehand, for lying over about 5 eV halfway or for sliding to another resting place. As the potential relaxes them, without DFT, the hops that it followed to a saddle cross the crystal in all three directions at 2.25 eV, which is at best an upper limit. That figure doesn't count as a value. Halfway along, and roughly relaxed by the potential in the smaller cell, one hop whose saddle wasn't reached lies at 1.05 eV (though its saddle is probably over 1.93). The search broke down there, so that is no result. Its band had its highest image at 2.28 eV when given up, which is no result either. The search was then repeated with PET-OMat as the potential. As the potential relaxes them, without DFT, the hops that it followed to a saddle cross the crystal in all three directions at 2.00 eV, which is at best an upper limit. That figure doesn't count as a value. Halfway along, and roughly relaxed by the potential in the smaller cell, 2 hops whose saddles weren't reached lie at 0.79 eV and 0.84 eV. The search broke down there, so that is no result. Every barrier, place, length and energy here, but the perfect crystal's, comes from structures that the learned potential relaxed and DFT didn't. Fixed settings of the search for hops, unless a run says otherwise: BFGS relaxes the defect's forms to 0.015 eV/Å or for 150 steps, whichever comes first. Each hop is first relaxed halfway along, in up to 5 of the roomiest ways past the atoms in between. Only hops that may bear on a barrier, and a few more, get a band, by one of those ways. Another way gets one only if its middle lies below that band's top, so a lower way can be missed. A band starts with 5 to 9 images between its ends, and has springs of 1 eV/Å² and the improved tangent. FIRE moves it to 0.3 eV/Å or for 25 steps, and then, with its top image climbing and looser limits for the others, to 0.04 eV/Å or for 80 steps. A band that passes a resting place is split there. A top image that hasn't settled is then moved on its own, by BFGS. A hop is given up if its ends relax to other places, if over 0.12 eV/Å is left on its top image, or if an atom jumps over 2.2 Å between images. In a larger cell BFGS relaxes each form and saddle to 0.01 eV/Å or for 110 steps, with a saddle kept from moving along its unstable mode, or along its band if none is found. It counts as lost there if its fastest atom's distance to one of its 4 nearest neighbours changes by over 0.3 Å. Any band still running 120 minutes into the search is stopped, and so is any relaxation at 180 minutes. Fixed settings of the denser bands in PET-MAD: up to 12 hops that still have no saddle, and may decide the easiest path or the barrier that was asked for, get such bands from two starts, and keep the lower. Those have 7 to 35 images between their ends, whatever number the run has set, and springs of 5 eV/Å². FIRE moves them whole for up to 250 steps, and only then do their top images climb, by BFGS. They are given up 220 minutes into the search, and in this potential the search's other two limits on time are 180 minutes longer than usual. In the supercell the potential has 0.78 eV for the saddle that limits its own easiest path, and on the same structures, with no atom moved, a second potential, PET-OMat, has 0.89 eV.", "The remaining notes are on the crystal's structure and ground state.", "Learned potentials relaxed some other structures of this formula and put them higher, and DFT didn't calculate them, so one may still be lower."]}, "run_times": {"this_calculation": ["The learned potential PET-MAD, relaxations and nudged elastic bands for an interstitial's hops, then single points of the smaller cell in PET-OMat (109 atoms, at least 20 paths, minima and saddles relaxed again with 325 atoms): 5.1 h on 16 vCPUs (AMD EPYC).", "The learned potential PET-OMat, relaxations and nudged elastic bands for an interstitial's hops, then single points of the smaller cell in PET-MAD (109 atoms, at least 13 paths, minima and saddles relaxed again with 325 atoms): 3.0 h on 16 vCPUs (AMD EPYC).", "Together these used 130 vCPU-hours."]}}